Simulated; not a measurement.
{"formula": "Cs2LiYBr6", "space_group": "Fm-3m", "property": "band gap", "method": {"name": "HSE06, without phonons or spin–orbit coupling, but for the values that name the coupling", "program": "dft"}, "notes": ["The change that spin–orbit coupling makes to the gap is from HSE06 made self-consistent with it."], "structure": {"cell": {"a": 10.962}, "sites": [["Cs", "8c", 0.25, 0.25, 0.25], ["Li", "4a", 0, 0, 0], ["Y", "4b", 0.5, 0.5, 0.5], ["Br", "24e", 0.2472, 0, 0]], "relaxed_in": "r²SCAN+rVV10", "starting_structure": "a calculated one from the Materials Project"}, "values": {"band_gap_eV": 5.28, "gap_type": "direct", "valence_top_at": "Γ", "conduction_bottom_at": "Γ", "least_direct_gap_eV": 5.28, "band_gap_with_spin_orbit_eV": 5.16, "least_direct_gap_with_spin_orbit_eV": 5.16}, "measured": ["Measured: band gap 5.7 eV."], "ground_state": {"method": "r²SCAN+rVV10", "program": "dft", "energy_above_hull_meV_per_atom": 0, "band_gap_eV": 4.53, "magnetic_order": "none"}, "notes_on_the_results": {"on_the_method": {"known_error": "In our tests on ten ionic halides to which it gave 4 to 6 eV, HSE06 was 1.1 to 2.6 eV narrower than the measured band gap."}}, "run_times": {"this_property": ["HSE06 single point with band energies (10 atoms, 16 k-points, bands at 2 k-points): 9 s on 16 vCPUs (Intel Xeon).", "r²SCAN+SOC single point with band energies (10 atoms, 3×3×3 k-mesh, with a search for the band edges over many further k-points): 7 s on 16 vCPUs (AMD EPYC).", "HSE06+SOC single point (10 atoms, 16 k-points): 29 s on 16 vCPUs (AMD EPYC).", "r²SCAN single point, 2 runs (10 atoms): 6 s (5×5×5 k-mesh) and 9 s (3×3×3 k-mesh) on 4 vCPUs (AMD EPYC).", "r²SCAN single point with band energies, 2 runs (10 atoms, 3×3×3 k-mesh): 4 s (bands at 2 k-points) and 9 s (bands at 20 k-points) on 4 vCPUs (AMD EPYC).", "Together these used 14 vCPU-minutes."]}}